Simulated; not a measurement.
{"series": "The antiphase boundary on (1 1 0), with a shift of 1/2[1 -1 1] in B2 CoAl, by normal strain", "what_changes": "the normal strain", "about": "These values are gathered from the members' own records, and the series may have further members that aren't given here. A pair of members is compared in the methods that have both. The methods disagree on it if two put it in opposite orders, each by more than any stated margin, and it's otherwise too close to tell if one is within that margin. Signs are counted likewise. A percentage is null where the mean size is within the margin. Agreement between methods doesn't show that they're right.", "quantities": [{"quantity": "the fault's energy, in mJ/m²", "methods_and_checks": [{"for": ["−3% of normal strain", "+3% of normal strain"], "about": "r²SCAN relaxed a member in the DFT code, with plane waves and PAW, and any other functional is a single point on that structure, scaled to its own volume but for HSE06 and TASK. The strain lies along the normal, with the plane's lattice held, and the crystal free to shear. Every functional's energy is at r²SCAN's constant normal stress, and counts the work done against that, which is most of the strain's effect, so their agreement on it says little. This method missed its check against measurements. On 15 faults in eight ordered metals the median error was 41% (57 mJ/m²), 13 were too high, seven of them twofold or more, and only 52 of 75 pairs were in the right order. The effect of strain or of carriers hasn't been checked against measurements."}, {"for": ["none"], "about": "r²SCAN relaxed a member in the DFT code, with plane waves and PAW, and any other functional is a single point on that structure, scaled to its own volume but for HSE06 and TASK. This method missed its check against measurements. On 15 faults in eight ordered metals the median error was 41% (57 mJ/m²), 13 were too high, seven of them twofold or more, and only 52 of 75 pairs were in the right order."}], "members": [{"member": "−3% of normal strain", "r2SCAN": 1455.0, "PBEsol": 1292.0, "RPBE": 1174.0, "LDA": 1349.0}, {"member": "none", "r2SCAN": 1241.0, "PBEsol": 1076.0, "RPBE": 957.0, "LDA": 1129.0}, {"member": "+3% of normal strain", "r2SCAN": 1048.0, "PBEsol": 886.0, "RPBE": 764.0, "LDA": 937.0}], "agreement": {"margin": 2.0, "all methods": {"on_each_member's_sign": {"agree": 3, "disagree": 0}, "on_each_pair's_order": {"agree": 3, "disagree": 0}}, "PBEsol against r2SCAN": {"on_each_member's_sign": {"agree": 3, "disagree": 0}, "on_each_pair's_order": {"agree": 3, "disagree": 0}, "mean_difference": -163.0, "mean_absolute_difference_as_percent_of_the_mean_size": 13.1, "mean_absolute_difference_in_changes_between_members_as_percent_of_their_mean_size": 0.7}, "RPBE against r2SCAN": {"on_each_member's_sign": {"agree": 3, "disagree": 0}, "on_each_pair's_order": {"agree": 3, "disagree": 0}, "mean_difference": -283.0, "mean_absolute_difference_as_percent_of_the_mean_size": 22.7, "mean_absolute_difference_in_changes_between_members_as_percent_of_their_mean_size": 0.7}, "LDA against r2SCAN": {"on_each_member's_sign": {"agree": 3, "disagree": 0}, "on_each_pair's_order": {"agree": 3, "disagree": 0}, "mean_difference": -110.0, "mean_absolute_difference_as_percent_of_the_mean_size": 8.8, "mean_absolute_difference_in_changes_between_members_as_percent_of_their_mean_size": 1.5}}}]}